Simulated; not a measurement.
{"formula": "Ba2Pt3AuSb4", "space_group": "P-4m2", "property": "relaxed structure and formation energy", "method": {"name": "r²SCAN+rVV10", "program": "our DFT code"}, "notes": ["A learned potential took the relaxation's first steps, and DFT finished it. No distortion of lower symmetry was looked for, except any that an order of spins or orbitals brings, so the crystal may be unstable against one.", "The values with spin–orbit coupling rest on a further run, with no atom moved. All the others leave it out. In our tests on six compounds, our DFT code and VASP differed by 0.01 eV per atom on average in the coupling's effect on the formation energy.", "The hull is built from a list of measured and predicted phases of these elements, in the same method. Most of those were relaxed by a learned potential and then loosely by DFT, which in a few left the potential's cell as it was.", "In our tests the cohesive energies of 22 transition metals missed by 0.4 eV per atom on average, and a compound carries its elements' errors in proportion.", "The states at the Fermi level are averaged over about 0.1 eV.", "A label such as Pt1 counts that element's sites, in the structure's order.", "The formation energy is relative to bcc Ba, fcc Pt, fcc Au and rhombohedral Sb.", "Our list of phases has no other structure of this formula, so none was compared."], "values": {"formation_energy_eV_per_atom": -0.848, "energy_above_hull_meV_per_atom": 18, "cohesive_energy_eV_per_atom": 4.63, "band_gap_eV": 0.0, "states_at_fermi_level_per_eV_per_atom": 0.49, "unenhanced_sommerfeld_coefficient_mJ_per_K2_per_mol_of_atoms": 1.14, "density_g_per_cm3": 10.5, "volume_Å3_per_atom": 24.42, "magnetic_order": "none", "formation_energy_with_spin_orbit_eV_per_atom": -0.827, "band_gap_with_spin_orbit_eV": 0.0, "states_at_fermi_level_with_spin_orbit_per_eV_per_atom": 0.48, "dimensions_of_bonding": 3, "is_polar": false, "nearest_neighbours_Å": {"Pt–Sb": 2.68, "Au–Sb": 2.77, "Ba–Pt": 3.54}, "neighbours": {"Ba": "6 Pt (2 at 3.54 and 4 at 3.70 Å), 2 Au at 3.54 Å and 8 Sb (4 at 3.60 and 4 at 3.62 Å) [1 more Sb at 3.99 Å]", "Pt1": "4 Sb at 2.77 Å, 4 Au at 3.39 Å and 4 Ba at 3.54 Å", "Pt2": "5 Sb (1 at 2.68 and 4 at 2.70 Å) and 4 Ba at 3.70 Å", "Au": "4 Sb at 2.77 Å, 4 Pt at 3.39 Å and 4 Ba at 3.54 Å", "Sb1 and Sb2": "4 Pt at 2.70 Å, 4 Sb at 3.39 Å and 4 Ba at 3.62 Å", "Sb3": "3 Pt (1 at 2.68 and 2 at 2.77 Å), 2 Au at 2.77 Å and 4 Ba at 3.60 Å [1 more Ba at 3.99 Å]"}, "lowest_mixture_of_other_formulas": [{"formula": "BaPt2Sb2", "space_group": "C2/m", "share_of_atoms": 0.558, "formation_energy_eV_per_atom": -0.894, "structure_is_from": "our own calculations"}, {"formula": "BaPt4Sb6", "space_group": "C2/c", "share_of_atoms": 0.211, "formation_energy_eV_per_atom": -0.71, "structure_is_by_analogy": true}, {"formula": "BaAuSb", "space_group": "P6_3/mmc", "share_of_atoms": 0.185, "formation_energy_eV_per_atom": -1.061, "structure_is_from": "the Materials Project"}, {"formula": "BaAu5", "space_group": "P6/mmm", "share_of_atoms": 0.046, "formation_energy_eV_per_atom": -0.462, "structure_is_from": "the Materials Project"}], "energy_above_that_mixture_meV_per_atom": 18}, "structure": {"cell": {"a": 4.795, "c": 10.625}, "sites": [["Ba", "2g", 0, 0.5, 0.2449], ["Pt", "1a", 0, 0, 0], ["Pt", "2g", 0, 0.5, 0.6166], ["Au", "1b", 0.5, 0.5, 0], ["Sb", "1c", 0.5, 0.5, 0.5], ["Sb", "1d", 0, 0, 0.5], ["Sb", "2g", 0, 0.5, 0.869]], "relaxed_in": "r²SCAN+rVV10", "before_relaxation": {"source": "a calculated one from the Alexandria database", "space_group": "P-4m2", "cell": {"a": 4.883, "c": 10.654}, "sites": [["Ba", "2g", 0, 0.5, 0.2447], ["Pt", "1a", 0, 0, 0], ["Pt", "2g", 0, 0.5, 0.6161], ["Au", "1b", 0.5, 0.5, 0], ["Sb", "1c", 0.5, 0.5, 0.5], ["Sb", "1d", 0, 0, 0.5], ["Sb", "2g", 0, 0.5, 0.8704]]}}, "notes_on_the_results": {"notes": ["No lower state came from starting with parallel or opposed spins."], "on_the_method": {"known_error": "On compounds with a large volume per atom in our tests, it missed measured formation enthalpies by 0.06 eV per atom and volumes by 1.7% on average. Its competing phases and elements may have used any of our builds. Put on one zero, their energies agreed within 0.13 meV per atom in nine of ten, but about one magnetic run in fifty ended in another state."}}, "run_times": {"relaxation_and_ground_state": ["The learned potential PET-MAD, first guess at the structure, which DFT may not use (10 atoms): 13 s on 4 vCPUs (AMD EPYC).", "Our DFT code, r²SCAN+rVV10 single point, 8 runs (10 atoms): from 17 s (128 k-points, light settings) to 37 s (128 k-points, spin-polarised, light settings) on 4 vCPUs (AMD EPYC), summing to 3.3 min.", "Our DFT code, r²SCAN+rVV10 single point, 3 runs (20 atoms, 64 k-points, spin-polarised, light settings): 17 to 29 s each on 16 vCPUs (AMD EPYC), summing to 66 s.", "Our DFT code, r²SCAN+rVV10 relaxation (10 atoms, 192 k-points, 5 steps): 13 s on 16 vCPUs (AMD EPYC).", "Our DFT code, r²SCAN+rVV10 single point with band energies (10 atoms, 192 k-points, bands at 93 k-points): 14 s on 16 vCPUs (AMD EPYC).", "Our DFT code, r²SCAN+rVV10 single point with density of states (10 atoms, 72 k-points, 576-point k-mesh for the density of states): 14 s on 16 vCPUs (AMD EPYC).", "Our DFT code, r²SCAN+rVV10+SOC single point with density of states (10 atoms, 72 k-points, 576-point k-mesh for the density of states): 34 s on 16 vCPUs (AMD EPYC).", "Together these used 52 vCPU-minutes."]}}